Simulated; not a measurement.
{"formula": "ZrNiGe", "space_group": "Pnma", "property": "Raman spectrum", "method": {"name": "harmonic modes at Γ, from force constants by perturbation theory in r²SCAN", "program": "The DFT code, with our own scripts for the modes and their symmetries", "known_error": "In our tests on 8 metals, half of 23 measured Raman lines were met within 2.1%, but three were 13 to 15% off."}, "notes": ["Only a few kinds of bond are examined in naming a mode's motion, so it may also stretch others.", "The lines' areas aren't calculated.", "The k-points can move a metal's low modes far: in our tests a denser mesh raised one by half in one metal, and made a large imaginary one real in another."], "caution": "Some of these results are doubtful; see the notes after them.", "values": {"lines_allowed_by_symmetry": 18, "strongest_line_cm-1": null, "strongest_line_percent_of_area": null, "strongest_line_efficiency_1e-9_per_cm_per_sr": null, "total_efficiency_1e-9_per_cm_per_sr": null, "lines": [{"frequency_cm-1": 106, "symmetry": "B1g", "kinetic_energy_and_motion": "Ge 39%, Zr 38%, Ni 23%"}, {"frequency_cm-1": 112, "symmetry": "Ag", "kinetic_energy_and_motion": "Ge 42%, Zr 32%, Ni 25%"}, {"frequency_cm-1": 119, "symmetry": "Ag", "kinetic_energy_and_motion": "Ge 43%, Zr 37%, Ni 20%"}, {"frequency_cm-1": 136, "symmetry": "B2g", "kinetic_energy_and_motion": "Ge 36%, Ni 35%, Zr 30%"}, {"frequency_cm-1": 137, "symmetry": "B3g", "kinetic_energy_and_motion": "Ni 66%, Ge 34%"}, {"frequency_cm-1": 151, "symmetry": "B2g", "kinetic_energy_and_motion": "Ni 50%, Ge 31%, Zr 19%; stretches Ni–Ge"}, {"frequency_cm-1": 167, "symmetry": "B1g", "kinetic_energy_and_motion": "Ni 59%, Zr 41%"}, {"frequency_cm-1": 168, "symmetry": "Ag", "kinetic_energy_and_motion": "Zr 52%, Ni 48%"}, {"frequency_cm-1": 179, "symmetry": "B3g", "kinetic_energy_and_motion": "Zr 99%"}, {"frequency_cm-1": 186, "symmetry": "Ag", "kinetic_energy_and_motion": "Ni 67%, Zr 25%"}, {"frequency_cm-1": 190, "symmetry": "B2g", "kinetic_energy_and_motion": "Ni 89%; stretches Ni–Ge"}, {"frequency_cm-1": 206, "symmetry": "B2g", "kinetic_energy_and_motion": "Zr 92%"}, {"frequency_cm-1": 228, "symmetry": "B2g", "kinetic_energy_and_motion": "Ge 82%, Ni 18%; stretches Ni–Ge"}, {"frequency_cm-1": 234, "symmetry": "Ag", "kinetic_energy_and_motion": "Ge 52%, Ni 36%; stretches Ni–Ge"}, {"frequency_cm-1": 246, "symmetry": "B2g", "kinetic_energy_and_motion": "Zr 56%, Ge 41%"}, {"frequency_cm-1": 261, "symmetry": "B3g", "kinetic_energy_and_motion": "Ge 66%, Ni 33%; stretches Ni–Ge"}, {"frequency_cm-1": 263, "symmetry": "Ag", "kinetic_energy_and_motion": "Ge 54%, Zr 42%"}, {"frequency_cm-1": 280, "symmetry": "B1g", "kinetic_energy_and_motion": "Ge 60%, Zr 21%, Ni 19%; stretches Ni–Ge"}], "optical_modes_by_where_symmetry_allows_them": {"Raman": "6Ag + 3B1g + 6B2g + 3B3g", "infrared": "5B1u + 2B2u + 5B3u", "neither Raman nor infrared": "3Au"}}, "structure": {"cell": {"a": 6.56, "b": 3.879, "c": 7.328}, "sites": [["Zr", "4c", 0.0165, 0.25, 0.1914], ["Ni", "4c", 0.1395, 0.25, 0.5625], ["Ge", "4c", 0.2676, 0.25, 0.8873]], "relaxed_in": "r²SCAN", "starting_structure": "a calculated one from the Materials Project"}, "ground_state": {"method": "r²SCAN", "program": "dft", "energy_above_hull_meV_per_atom": 33, "magnetic_order": "none"}, "notes_on_the_results": {"notes": ["In r²SCAN the crystal has no gap, so any laser would be in resonance.", "A separate calculation of its harmonic spectrum, by frozen waves, found no imaginary mode at its own wavevectors.", "The remaining notes are on the crystal's structure and ground state.", "The crystal lies 33 meV per atom above another structure of this formula, one built by analogy with a form of ZrNiSn, in space group F-43m."]}, "run_times": {"this_property": ["r²SCAN DFPT Γ-point phonons with their ground state (12 atoms, 480 k-points): 22 min on 16 vCPUs (AMD EPYC)."]}}